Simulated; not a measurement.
{"formula": "BaEu2F8", "space_group": "C2/m", "property": "electric field gradients and quadrupole couplings", "method": {"name": "r²SCAN", "program": "dft", "known_error": "In our tests on 74 crystals, none a known magnet or with a U, 83 quadrupole couplings lay typically 10% from the measured ones, but small ones can be far off, and in four salts with nearly degenerate d orbitals Fe's Mössbauer splittings were mostly 1.6 to 3 times too large."}, "notes": ["The gradients are for atoms at rest. Vzz is the tensor's principal value of largest size. A coupling is the size of eQVzz/h, for the isotope's tabulated quadrupole moment Q (Stone, IAEA, INDC(NDS)-0833, 2021). A site's number counts its element's sites in the structure's order.", "Spin–orbit coupling is left out, which can move the gradients at and beside Eu. In our tests it moved some heavy elements' by next to nothing, and Bi's in Bi₂Se₃ by over half.", "The gradients are those of the magnetic state, whose order, uneven filling of the orbitals or slight distortion can give a site a gradient or an asymmetry that the structure's symmetry forbids. Where it makes a site's atoms differ, the largest is given. An NQR line leaves out the hyperfine field of that order, which would split it.", "The remaining notes are on the crystal's structure and ground state.", "r²SCAN puts Eu's filled 4f levels too high, which narrows the gap of a compound of divalent Eu or closes it, and its volume can be 5% too small. It also binds trivalent Eu too weakly, by about 0.6 eV for each Eu atom beyond its usual error, in our test against measurement.", "Beside the open 4f shell of trivalent Ce, Eu or Yb, the gap in r²SCAN usually opens at the 4f levels, and was 4 to 8 times too narrow in our tests on five oxides.", "r²SCAN can choose the wrong magnetic order, or give one to a crystal that really has none."], "caution": "Some of these results are doubtful; see the notes after them.", "structure": {"cell": {"a": 7.095, "b": 10.665, "c": 4.341, "beta": 100.24}, "sites": [["Ba", "2a", 0, 0, 0], ["Eu", "4h", 0, 0.3238, 0.5], ["F", "4g", 0, 0.2554, 0], ["F", "4i", 0.3844, 0, 0.2185], ["F", "8j", 0.1869, 0.1386, 0.5683]], "relaxed_in": "r²SCAN", "starting_structure": "a calculated one, made by putting other elements into a structure from the Materials Project or the Crystallography Open Database and relaxing it with the learned potential PET-OMat"}, "values": {"sites": {"Ba": {"Vzz_1e21_V_per_m2": 4.63, "asymmetry": 0.05, "Vzz_axis": "at 84° to its shortest bond (to F)", "isotope": "137Ba", "quadrupole_coupling_size_MHz": 26.4, "highest_NQR_line_MHz": 13.2}, "Eu": {"Vzz_1e21_V_per_m2": null}, "F1": {"Vzz_1e21_V_per_m2": 2.96, "asymmetry": 0.67}, "F2": {"Vzz_1e21_V_per_m2": -3.93, "asymmetry": 0.39}, "F3": {"Vzz_1e21_V_per_m2": -1.75, "asymmetry": 0.83}}}, "ground_state": {"method": "r²SCAN", "program": "dft", "energy_above_hull_meV_per_atom": 0, "magnetic_order": "antiferromagnetic", "kind_of_order_is_decided_in_this_method": false}, "notes_on_the_results": {"notes": ["In 10²¹ V/m², Vzz comes out as +8.77 (asymmetry 0.01) at Eu. That isn't given as a value, since the f shell isn't half full, and this calculation can't be relied on for which of its orbitals are filled.", "Where the asymmetry is near 1, Vzz's sign and axis say little.", "The remaining notes are on the crystal's structure and ground state.", "Its Eu has a moment of about 6 μB, which marks it as trivalent, or nearly so. The real trivalent ion has no moment in its ground state, since its orbital moment, which is left out here, cancels its spin. r²SCAN also puts its one empty majority-spin 4f level at or just above the Fermi level, which closes any real gap or makes it far too narrow.", "The magnetic order is undecided, since the lowest states are too close to rank with confidence.", "The gap depends on the order: in r²SCAN and on the same k-points, another state, with a net moment of 12.0 μB per formula unit, has a gap that is 0.07 eV narrower."]}, "run_times": {"this_property": ["r²SCAN single point with electric field gradients (11 atoms, 288 k-points, spin-polarised): 83 s on 16 vCPUs (Intel Xeon)."]}}